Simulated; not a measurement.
{"formula": "BaSr3Sb3", "space_group": "P2_13", "property": "orbital make-up of the electronic states", "method": {"name": "r²SCAN+rVV10, with Löwdin's projections of the states", "program": "our DFT code", "known_error": "In our tests on 61 crystals, our DFT code and VASP agreed within 0.05 eV on a centre and 1 point on a share nine times in ten, but another choice of orbitals often changes a share by 10 to 60% of itself, and typically moves a centre by 0.1 eV, or by 0.3 for an early metal's d and 0.7 for a metal's p."}, "notes": ["Our DFT code projects the states on free atoms' orbitals, made orthogonal by Löwdin's method, and our own script averages over energy, so counts and shares are approximate.", "A shell's centre is the mean energy of the middle 80% of its filled states, over all its element's atoms, and its marks are the means around their 10% and 90% points. Its count includes its share of the bonds, so a formally empty shell has one too.", "Energies are from the Fermi level, and states are counted down to −17 eV. A shell may have gaps between its marks, so its centre is a mean and needn't be a level. Weight in a distant band can pull a mark far out, and the centre too.", "Densities of states are of both spins, and are converged to about 5%, except beside narrow peaks and in dips. Those at the Fermi level are averaged over about 0.1 eV, so beside a steep edge they take in its tail.", "The rest of the states lies in shells that aren't named, such as most elements' outer s, or in no orbital, as between the atoms. Most metals' empty p shells aren't projected on, so their neighbours' counts and shares take in part of that weight.", "The empty d shells of Ba and Sr are projected on for the shares, and not for the counts.", "The d shells of Ba and Sr are wide enough to take in part of the neighbours' states, so their weight at the Fermi level can be too high.", "These states are calculated without spin–orbit coupling, which would split Ba 5p and Sb 5p."], "caution": "The crystal's structure or ground state is in some doubt; see the notes after the results.", "values": {"filled_shells": {"Ba 5p": {"electrons_per_atom": 6.0, "centre_eV": -13.03, "lower_mark_eV": -13.1, "upper_mark_eV": -12.8}, "Sb 5s": {"electrons_per_atom": 1.8, "centre_eV": -7.87, "lower_mark_eV": -8.1, "upper_mark_eV": -7.6}, "Sb 5p": {"electrons_per_atom": 4.8, "centre_eV": -0.96, "lower_mark_eV": -2.0, "upper_mark_eV": -0.2}}, "states_at_the_fermi_level_per_eV_per_atom": 0.91, "mean_states_per_eV_per_atom_in_ranges_from_the_fermi_level": {"−1.5 to 0 eV": 1.19, "−0.3 to 0 eV": 1.09, "0 to 0.3 eV": 0.45, "0 to 1.5 eV": 0.098}, "shares_at_the_fermi_level_percent": {"Sb 5p": 75, "Sr 4d": 17, "Ba 5d": 5, "the rest": 3}, "states_at_the_fermi_level_per_eV_per_atom_of_its_element": {"Ba 5d": 0.32, "Sr 4d": 0.36, "Sb 5s": 0.008, "Sb 5p": 1.59}}, "structure": {"cell": {"a": 10.077}, "sites": [["Ba", "4a", 0.3228, 0.3228, 0.3228], ["Sr", "4a", 0.0723, 0.0723, 0.0723], ["Sr", "4a", 0.5722, 0.5722, 0.5722], ["Sr", "4a", 0.825, 0.825, 0.825], ["Sb", "12b", 0.0053, 0.75, 0.1304]], "relaxed_in": "r²SCAN+rVV10", "starting_structure": "a calculated one from the Alexandria database"}, "ground_state": {"method": "r²SCAN+rVV10", "program": "our DFT code", "energy_above_hull_meV_per_atom": 50, "magnetic_order": "none"}, "notes_on_the_results": {"notes": ["Within 1.5 eV of the Fermi level the density of states, per eV and atom and averaged over about 0.1 eV, is highest (1.50) at −1.00 eV. It stays above half of that from −1.28 to +0.08 eV. Within 1.5 eV of the Fermi level it is lowest (0.000) at +1.25 eV.", "The remaining notes are on the crystal's structure and ground state.", "The ground state's Fermi level lies about 0.5 eV below a gap of about 1.5 eV, with 4 holes between them for every 28 atoms.", "Spin–orbit coupling takes the ground state's density of states at the Fermi level from 0.91 to 0.68 per eV per atom. So large a change may come from a sharp peak, and is then unreliable."]}, "run_times": {"this_property": ["Our DFT code, r²SCAN+rVV10 single point with density of states, 2 runs (28 atoms, 4×4×4 k-mesh, 7×7×7 k-mesh for the density of states): 3.2 to 4.7 min each on 16 vCPUs (Intel Xeon).", "Of these, the runs added for the analysis of the shells (methods run: r²SCAN+rVV10) used 51 vCPU-minutes.", "Of these, the runs added for the analysis of the Fermi level (methods run: r²SCAN+rVV10) used 75 vCPU-minutes.", "A calculation may also rest on runs that weren't added for it."]}}